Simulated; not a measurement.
{"film": "amorphous In–Ga–Zn oxide (In:Ga:Zn = 1:1:4)", "defect": "one added H", "method": "Plane-wave PAW DFT in VASP 6.6.1, with the potentials In_d, Ga_d_GW, Zn, O and H, at 450 eV, in a periodic amorphous cell of about 72 metal atoms, made self-consistent at the one k-point (¼, ¼, ¼). Each run begins with a rough one in PBEsol, which in a charged cell gives a BRMIX warning, as it starts from neutral atoms. Every run is a single point at a structure that r²SCAN relaxed in our DFT code, in a cell that a learned potential had quenched. A defect's structure is a minimum from a search about one site. It needn't be the lowest there, nor its charge the stable one. The cell has one defect for about 100 O, and a uniform background cancels any charge. Its O are matched to the perfect film's by the least movement, which also names any vacant site, and a distance from the defect is from the nearest of that site and its H. r²SCAN and LAK are meta-GGAs, and HSE06 is a screened hybrid. A quadrupole coupling, as NMR sees it, is C_Q = eQV_zz/h, where V_zz is the largest principal value in size of the electric field gradient at the nucleus, with the atoms at rest and no spin. η is that tensor's asymmetry, from 0 to 1, and near 1 the sign of C_Q means little. Q is 2.85783 for ²H, −25.58 for ¹⁷O, 772 for ¹¹⁵In, 107 for ⁷¹Ga and 122 for ⁶⁷Zn, in mb (Pyykkö, Mol. Phys. 116, 1328, 2018), the last good to 8%. The cores are frozen, so their polarisation is left out. The atoms described are any H, any hydroxyl's O, the nearest metal to any H on metal and, where electrons are trapped, the nearby metal or pair of metals whose spheres gain most s electrons in r²SCAN. Beside an H, those must also match the metals that hold the electrons in our DFT code. If that leaves no O or no metal, the most changed one is added, which is that within 4 Å whose 1s level the defect moves most, up or down. In, Ga and Zn count as bonded to O within 2.65, 2.35 and 2.5 Å, and to H within 2.45, 2.2 and 2.25, and H to O within 1.3.", "film's_making": "The film is modelled by 6 cubic, periodic and stoichiometric cells of 156 atoms, with no surface and no hydrogen of their own. A learned potential cooled each from a melt, at 10 K/ps from 1,900 to 700 K, at no pressure. 2 more of this film's cells were dropped for beginning to crystallise. r²SCAN relaxed the cells to zero pressure, though a cube keeps a shear stress of about 1 GPa, and aged them: it put a vacancy (neutral, and +2) or a proton at each O, or a hydride beside each metal atom, relaxed, undid that and relaxed again, and kept any form that was over 0.04 eV lower with no O–O or metal–metal bond. A wider search can still find lower ones. A sputtered or ALD film isn't made so, and its structure may differ.", "known_errors": "Against PySCF's r²SCAN with all electrons in 11 small molecules, the gradients at In, Ga and Zn were on average 10 to 12% too small with the usual potentials, and 2 to 4% with semicore ones, which free the next s and p shells. With either they were about 4% too small at O, and 3% too large at H. In four cells of amorphous InGaZnO₄, semicore potentials raised In's by 10%, Ga's by 9% and Zn's by 4%. No value here is corrected for that. In five defects' cells with the usual potentials, a cutoff of 600 eV or four k-points moved an element's in r²SCAN by under 1% on average. No larger cell was tried, and no second code has repeated a film.", "lab_check": "Against seven measured couplings of Zn, Ga and O in crystalline oxides and hydroxides, r²SCAN's median miss was 20%, which misses our bar of 15%, LAK's 20% and HSE06's 18%. r²SCAN's were 20 to 26% too small at three Ga, 43% at the one Zn, and up to 17% too large at three O. With semicore potentials, which we tried afterwards, its median miss was 18%. We found none at In or H, or in a film.", "series": "Quadrupole couplings: added H atoms in amorphous In–Ga–Zn oxide (In:Ga:Zn = 1:1:4)", "cell": {"name": "cell 4, site 130", "atoms_with_no_defect": "In12 Ga12 Zn48 O84", "side_Å": 12.52, "film's_density_g/cm³": 5.7}, "charge": "+1", "hydrogen_is": "a hydroxyl", "atoms_within_4_Å_of_the_defect_or_described_below,_by_their_numbers_in_this_cell,_xyz_in_Å": "H 156: 0.00 0.00 0.00; O 84: -0.88 0.42 0.12; O 88: 0.97 -1.26 -1.02; Ga 23: -2.10 -0.87 0.78; Zn 37: -0.75 2.17 1.17; In 4: -0.98 -1.22 -2.06; O 97: -1.61 -2.28 -0.34; Ga 18: 2.27 -0.49 -2.08; O 126: -1.64 -1.63 2.41; O 127: 0.93 3.10 0.85; O 149: -0.80 0.47 -3.32; Ga 22: 1.64 -3.03 -0.73; O 118: 1.95 1.18 -2.73; O 130: -1.50 1.65 2.82; Zn 29: 2.36 0.12 2.74; Zn 27: -0.17 -2.91 2.31; Zn 34: 0.32 2.11 -3.09; O 96: 0.83 -3.58 0.85; O 142: 3.10 -1.42 1.75; O 85: -3.71 -0.01 1.00; O 106: -0.78 3.27 -1.91; O 82: -3.22 -0.88 -1.97; O 116: 0.78 -0.07 3.89", "nuclei": [{"nucleus": "²H of atom 156", "is": "a hydroxyl's H", "neighbours_(and_how_many_O_each_metal_has)": "nearest O at 0.981 and 1.89 Å; its O has Ga at 1.90 Å (4 O), Zn at 2.04 Å (4 O)", "C_Q_MHz": {"r²SCAN": 0.246, "LAK": 0.245, "HSE06": 0.248}, "η": {"r²SCAN": 0.04, "LAK": 0.04, "HSE06": 0.04}}, {"nucleus": "¹⁷O of atom 84", "is": "a hydroxyl's O", "neighbours_(and_how_many_O_each_metal_has)": "Ga at 1.90 Å (4 O), Zn at 2.04 Å (4 O); H at 0.981 Å", "from_the_defect_Å": 0.98, "in_the_perfect_film": "Ga at 1.83 Å (4 O), Zn at 1.93 Å (4 O), In at 2.22 Å (6 O)", "moved_from_there_Å": 0.48, "in_the_perfect_film_in_r²SCAN": {"C_Q_MHz": 4.88, "η": 0.27}, "C_Q_MHz": {"r²SCAN": -5.5, "LAK": -5.67, "HSE06": -5.59}, "η": {"r²SCAN": 0.82, "LAK": 0.73, "HSE06": 0.85}}, {"nucleus": "⁷¹Ga of atom 23", "is": "the most changed metal within 4 Å", "neighbours": "O at 1.83, 1.86, 1.87 and 1.90 Å; nearest metal In at 3.08 Å", "from_the_defect_Å": 2.41, "in_the_perfect_film": "O at 1.83, 1.86, 1.87 and 1.91 Å; nearest metal In at 2.89 Å", "moved_from_there_Å": 0.06, "in_the_perfect_film_in_r²SCAN": {"C_Q_MHz": 23.9, "η": 0.35}, "C_Q_MHz": {"r²SCAN": -15.8, "LAK": -16.0, "HSE06": -16.6}, "η": {"r²SCAN": 0.96, "LAK": 0.95, "HSE06": 0.95}}], "other_atoms_within_4_Å": {"columns": "the atom (and its neighbours), its distance from the defect in Å, C_Q in MHz in the perfect film in r²SCAN, the same here in r²SCAN, LAK and HSE06, and η here in r²SCAN", "rows": ["O 88 (InGa2) 1.89 4.87 3.70 3.44 3.84 0.69", "Zn 37 (4 O) 2.58 29.8 -21.7 -22.1 -22.9 0.24", "In 4 (5 O, was 6 O) 2.59 -194 -236 -234 -249 0.53", "O 97 (In2GaZn) 2.82 2.68 3.37 3.24 3.52 0.75", "Ga 18 (4 O) 3.12 13.3 13.8 13.8 14.4 0.41", "O 126 (InGaZn2) 3.34 -1.81 -1.75 -1.69 1.88 0.96", "O 127 (In2Zn) 3.35 5.93 6.01 5.47 6.33 0.57", "O 149 (In2Zn2) 3.45 2.37 2.78 2.73 2.87 0.56", "Ga 22 (4 O) 3.53 -15.7 -15.7 -15.7 -16.5 0.56", "O 118 (GaZn2) 3.56 5.23 5.15 4.70 5.37 0.55", "O 130 (InZn2) 3.59 4.75 4.48 4.10 4.72 0.83", "Zn 29 (4 O) 3.62 22.8 21.1 21.4 21.7 0.70", "Zn 27 (4 O) 3.72 -24.4 -22.4 22.8 -23.0 1.00", "Zn 34 (4 O) 3.75 -19.2 -19.8 -20.0 -20.8 0.34", "O 96 (InGaZn, was InGaZn2) 3.77 -3.05 3.23 3.04 3.37 0.97", "O 142 (InGaZn) 3.83 4.77 4.67 4.42 4.81 0.79", "O 85 (InGaZn) 3.84 4.78 5.27 4.94 5.48 0.53", "O 106 (InZn3) 3.87 -2.27 -2.44 -2.27 -2.60 0.94", "O 82 (In3Zn) 3.88 2.43 2.65 2.51 2.81 0.79", "O 116 (InGaZn2) 3.97 2.82 2.81 -2.72 2.94 0.98"]}, "run_times": ["r²SCAN ground state, with core levels and field gradients, in VASP, 2 runs (156 to 157 atoms): 666 to 682 s each on 16 vCPUs (AMD EPYC).", "LAK ground state, with core levels and field gradients, in VASP (157 atoms): 687 s on 16 vCPUs (Intel Xeon).", "HSE06 ground state, with core levels and field gradients, in VASP (157 atoms): 2,967 s on 16 vCPUs (AMD EPYC)."]}